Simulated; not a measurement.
{"formula": "HgBeTe2", "space_group": "Pna2_1", "property": "band gap under pressure", "method": {"name": "r²SCAN+rVV10, from cells of slightly less and more volume with the shape and atoms relaxed, at 0 K", "program": "dft", "known_error": "In our tests of r²SCAN on nine mostly stiff crystals without moments, the gap's dE/d ln V was on average 1.0 eV from the measured one and its dE/dP 7 meV per GPa, though a soft crystal's error per GPa can be many times that."}, "notes": ["The slopes leave out spin–orbit coupling, which can change them.", "The remaining notes are on the crystal's structure and ground state.", "The gap in r²SCAN+rVV10 is typically 20 to 30% too narrow, by our tests.", "With spin–orbit coupling a gap in r²SCAN+rVV10 is usually too narrow, so it needn't be nearer the real one than the gap without."], "structure": {"cell": {"a": 7.326, "b": 8.576, "c": 7.052}, "sites": [["Hg", "4a", 0.0863, 0.1244, 0], ["Be", "4a", 0.0735, 0.6259, 0.0058], ["Te", "4a", 0.0599, 0.6013, 0.6588], ["Te", "4a", 0.1067, 0.1481, 0.6034]], "relaxed_in": "r²SCAN+rVV10", "starting_structure": "a calculated one from the Alexandria database"}, "values": {"gap_slope_with_pressure_meV_per_GPa": 26.8, "gap_slope_with_log_volume_eV": -1.38, "least_direct_gap_slope_with_log_volume_eV": -1.38, "hydrostatic_bulk_modulus_GPa": 51.3}, "ground_state": {"method": "r²SCAN+rVV10", "program": "dft", "energy_above_hull_meV_per_atom": 14, "band_gap_eV": 1.44, "band_gap_with_spin_orbit_eV": 1.16, "magnetic_order": "none"}, "notes_on_the_results": {"notes": ["With 2% less and more volume (steps of 0.02 in ln V), and the shape and atoms relaxed, the pressure changes by +1.07 and −0.98 GPa, which is a bulk modulus of 51.3 GPa. Each 1% of volume changes a by 0.37%, b by 0.33% and c by 0.30%.", "The r²SCAN+rVV10 gap changes by +28 meV when squeezed and by −27 meV when stretched, so dE/d ln V is −1.38 eV and dE/dP is 26.8 meV per GPa.", "The gap stays direct, so the least direct gap has nearly the same slope."]}, "run_times": {"this_property": ["r²SCAN+rVV10 relaxation in a fixed cell, 8 runs (16 atoms, 96 k-points): from 23 s (3 steps) to 34 s (4 steps) on 16 vCPUs (AMD EPYC), summing to 3.7 min.", "r²SCAN+rVV10 single point with band energies, 3 runs (16 atoms, 24 k-points, bands at 30 k-points): 12 to 14 s each on 16 vCPUs (AMD EPYC), summing to 39 s.", "Together these used 69 vCPU-minutes."]}}